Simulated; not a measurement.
{"formula": "Rh(O2)F4", "space_group": "P-1", "property": "effective masses", "method": {"name": "r²SCAN+rVV10 without spin–orbit coupling or phonons, as the bare bands' conductivity masses, averaged over each edge's carriers at 300 K", "program": "The DFT code and BoltzTraP2 26.3.1"}, "notes": ["A carrier's mass is the harmonic mean over directions.", "The distance to the next band is the least at one k-point, among the states within 0.1 eV of the edge.", "The moments are held in their order, which a real crystal may have lost at 300 K. Another order, even of nearly the same energy, can halve or double a heavy mass.", "Values are capped at 50 mₑ. A heavier mass is only rough, and the interpolation's noise can make it far too light.", "The remaining notes are on the crystal's structure and ground state.", "Without a U, the gap in r²SCAN+rVV10 of a compound with moments on an open d shell can be several times too narrow.", "r²SCAN+rVV10 can choose the wrong magnetic order, or give one to a crystal that really has none."], "caution": "Some of these results are doubtful; see the notes after them.", "structure": {"cell": {"a": 3.055, "b": 4.475, "c": 8.004, "alpha": 62.94, "beta": 87.61, "gamma": 90.79}, "sites": [["Rh", "1a", 0, 0, 0], ["O", "2i", 0.4871, 0.1259, 0.5074], ["F", "2i", 0.0155, 0.8232, 0.8287], ["F", "2i", 0.4852, 0.7133, 0.1372]], "relaxed_in": "r²SCAN+rVV10", "starting_structure": "a calculated one from the Alexandria database"}, "values": {"electron_mass_mₑ": 4.8, "electron_masses_by_direction_mₑ": {"at 2° from [10−1]": 1.8, "at 26° from a": 26, "at 16° from the normal to the ac plane": 41}, "electron_density_of_states_mass_mₑ": 8.0, "effective_density_of_conduction_states_at_300_K_per_cm3": 5.6e+20, "distance_to_the_next_conduction_band_of_its_spin_eV": 0.87, "hole_mass_mₑ": 4.3, "hole_masses_by_direction_mₑ": {"at 3° from [10−1]": 1.5, "at 9° from the normal to the ac plane": 31, "at 20° from a": "over 50"}, "hole_density_of_states_mass_mₑ": 11, "effective_density_of_valence_states_at_300_K_per_cm3": 9.3e+20, "distance_to_the_next_valence_band_of_its_spin_eV": 0.03}, "ground_state": {"method": "r²SCAN+rVV10", "program": "dft", "energy_above_hull_meV_per_atom": 47, "magnetic_order": "antiferromagnetic"}, "notes_on_the_results": {"notes": ["Holes: 1.52 mₑ at 3° from [10−1], 31.2 at 9° from the normal to the ac plane and 110 at 20° from a, with a harmonic mean of 4.29. Their density-of-states mass, with all bands and valleys, is 11.1 mₑ. At the edge's own wavevector, the next band of its spin lies 0.15 eV lower. Among the states within 0.1 eV of the edge, that vertical distance falls to about 0.03 eV.", "The gap of these bands, 0.19 eV, is well under HSE06's, 0.70, so their edges may be other states than the real ones, or have other shapes.", "The magnetic cell is twice as large as the crystal's primitive cell. That folds the bands, so the next band can be the same one, brought from another wavevector.", "The remaining notes are on the crystal's structure and ground state.", "The crystal's relaxation moved far from the starting structure.", "The ground state leaves out spin–orbit coupling, which is strong on Rh, and can change or remove the moments, and with them the order and any gap."], "on_the_method": {"known_error": "We have no test on magnets or on bands as narrow as its electrons' and holes', whose masses depend strongly on the functional, and whose real carriers often hop as small polarons."}}, "run_times": {"this_property": ["r²SCAN+rVV10 single point with band energies, 6 runs (14 atoms, 210 k-points, spin-polarised): from 14 s (bands at 1 k-point) to 26 s (bands at 320 k-points) on 16 vCPUs (AMD EPYC), summing to 2.2 min.", "BoltzTraP2, band interpolation and Boltzmann transport (14 atoms, 10 bands, 669 irreducible k-points): 16 s on 4 vCPUs (AMD EPYC).", "Together these used 37 vCPU-minutes."]}}